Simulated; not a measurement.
{"formula": "Na2PbI4", "space_group": "Cmmm", "property": "point defect", "of": {"defect": "Te on I's site", "site": ["I", "4g", 0.2434, 0, 0]}, "method": {"name": "r²SCAN+rVV10 supercell at one k-point, searched from several starting structures in PBEsol, corrected for its size, and set against HSE06's band edges", "program": "VASP 6.6.1, with our DFT code for the band edges and the permittivity, and pydefect 0.10.1 for the correction", "known_error": "Twenty-four acceptors' levels were 0.26 eV from measured ones on average, and mostly too deep; formation energies were 0.5 eV off for Schottky and Frenkel pairs, nearly all in halides, and a like calculation of neutral oxygen vacancies was 0.8 eV off."}, "notes": ["Charges from +3 to −1 were calculated, in a supercell of 56 atoms whose images lie 12.8 Å apart. There, at one mean-value k-point, away from Γ, VASP relaxed 19 defect structures with PBEsol, and then, with r²SCAN+rVV10, the best at each charge that the defect held. A relaxation stops, often at its first step in the second functional, once it is predicted to gain under 4 meV more in the first or 8 meV in the second, and that gain is counted. One that runs out of steps may have up to 50 meV left. The size correction (after Kumagai and Oba) uses a static permittivity of 6.7 to 13.7 by axis. Of two sites it is on the one that is lowest at a charge of −1, by 0.24 eV in PBEsol. Its other charges were started only there, and on another site its levels may differ.", "Each charge's spin was chosen at a k-point that splits degenerate levels, and in PBEsol unless another came close there, so a higher one may be the true one. Only the nearest neighbours are listed, so longer bonds may be left out. In such a compound of Pb, HSE06's gap may be too wide as well as too narrow, and the levels' depths err with it. The edges' error also passes into the formation energies of charged states, and of those with a shallow or localised carrier.", "The remaining notes are on the crystal's structure and ground state.", "Without spin–orbit coupling, the gap in r²SCAN+rVV10 of a halide of Tl or Pb is typically about 10% too narrow.", "With spin–orbit coupling a gap in r²SCAN+rVV10 is usually too narrow, so it needn't be nearer the real one than the gap without."], "caution": "Some of these results are doubtful; see the notes after them.", "values": {"host_band_gap_eV": 3.57, "stable_charges": [1, 0, -1], "transition_levels": [{"charges": "+1/0", "above_valence_band_eV": 0.42, "below_conduction_band_eV": 3.15}, {"charges": "0/-1", "above_valence_band_eV": 0.95, "below_conduction_band_eV": 2.61}], "formation_energy_with_fermi_level_at_valence_band_top_eV": {"+2": 1.36, "+1": 1.28, "0": 1.71, "-1": 2.66}, "formation_energy_with_fermi_level_in_mid_gap_eV": 0.87, "growth_for_these_energies": {"favours_the_defect": "most", "chemical_potentials_from_elements_at_0_K_eV": {"Te": -0.9, "I": -1.06}, "in_equilibrium_with": ["I₂ gas at 1000 K and 1 bar", "solid PbI₂ from the Materials Project", "solid PbTe from the Materials Project"]}, "unpaired_electrons": {"+1": null, "0": 1, "-1": 0}, "capture_of_a_carrier": {"charge_before": 0, "captures": "electron", "zero_phonon_line_eV": 2.61, "relaxation_energy_eV": 0.44, "mean_phonon_energy_meV": 13, "huang_rhys_factor": 33.2, "classical_barrier_to_nonradiative_capture_eV": 2.72, "emission_peak_if_radiative_eV": 2.18, "emission_width_at_300_K_eV": 0.36}}, "structure": {"cell": {"a": 8.981, "b": 12.824, "c": 4.543}, "sites": [["Na", "4e", 0.25, 0.25, 0], ["Pb", "2c", 0.5, 0, 0.5], ["I", "4g", 0.2434, 0, 0], ["I", "4j", 0, 0.2481, 0.5]], "relaxed_in": "r²SCAN+rVV10", "starting_structure": "a calculated one from the Alexandria database"}, "ground_state": {"method": "r²SCAN+rVV10", "program": "our DFT code", "energy_above_hull_meV_per_atom": 2, "magnetic_order": "none"}, "notes_on_the_results": {"notes": ["Aligned by the mean electrostatic potential, HSE06's valence-band top lies 0.26 eV below r²SCAN+rVV10's, and its conduction-band bottom 0.12 eV above r²SCAN+rVV10's, whose gap is 3.18 eV with the supercell's settings. These values leave out spin–orbit coupling, which narrows the ground state's gap by 0.64 eV. Unless it is said below, a deep level stays put while those edges move, so its depth changes by that edge's shift.", "At a charge of −1, it has 2 Pb at 2.94 Å and 2 Na at 3.11 Å, where I had 2 Na at 3.21 Å and 2 Pb at 3.24 Å. At a charge of 0, with one unpaired electron and 50% of the atoms' spin on one Te, it has 2 Pb at 3.08 Å and 2 Na at 3.20 Å, where I had 2 Na at 3.21 Å and 2 Pb at 3.24 Å. At a charge of +1, it has 1 I at 2.84 Å, 2 Na at 3.29 Å and 2 Pb at 3.36 Å, where I had 2 Na at 3.21 Å and 2 Pb at 3.24 Å, and lies 0.5 Å off the site, and one I atom has moved 1.1 Å towards the defect's site.", "These energies put the crystal 2 meV per atom above its competing phases of other formulas, which is within the functional's error, so it is taken as level with them, which narrows the chemical potentials' range or fixes them.", "At a charge of 0 the defect can capture an electron from the conduction-band bottom, which frees 2.61 eV. The atoms then move, by 5.6 amu^½ Å in mass-weighted distance, and give 0.44 eV to phonons, so the emission peaks at 2.18 eV. Of that relaxation, 0.20 eV is the correction for the cell's size, mostly for the ions' polarisation beyond it. The motion and its forces are only those within the cell. By the forces that set off that motion, the phonons' mean energy is 13 meV, and so the Huang–Rhys factor is 33. That makes the band 0.18 eV wide at half its height in the cold, and 0.36 eV at 300 K. The two states' parabolas cross 2.7 eV up, which is the classical barrier to capture without light. Any error in HSE06's gap passes into these energies. Stiff modes rule the phonons' mean energy, so the Huang–Rhys factor is a lower bound. The electron is taken from its band's edge, though by this method it first traps itself in this crystal, by 0.51 eV, which would lower the zero-phonon line by as much. In our tests in GaN, this method's emission peaks were 0.15 to 0.9 eV too low.", "The spin isn't settled, since with two unpaired electrons the charge of +1 lies only about 0.04 eV higher than with none.", "I₂ is taken as no richer than at 1000 K and 1 bar, and all else is at 0 K. With the Fermi level less than 0.91 eV below the conduction-band bottom its energy is below zero, so it would form until it had pushed the Fermi level back."]}, "run_times": {"this_property": ["Our DFT code, r²SCAN single point, 2 runs (7 atoms): 7 s (32 k-points) and 9 s (144 k-points) on 4 vCPUs (Intel Xeon).", "Our DFT code, r²SCAN single point with band energies, 3 runs (7 atoms): from 6 s (105 k-points, bands at 4 k-points) to 9 s (32 k-points, bands at 64 k-points) on 4 vCPUs, summing to 22 s.", "Our DFT code, HSE06 single point with band energies (7 atoms, 36 k-points, bands at 5 k-points): 66 s on 16 vCPUs (Intel Xeon).", "Our DFT code, r²SCAN DFPT Γ-point phonons, permittivity and Born charges with their ground state (7 atoms, 32 k-points, 150-point k-mesh for the density and further k-points of its own for the field's response): 26 s on 16 vCPUs (Intel Xeon).", "pydefect, finite-size charge corrections, 23 runs: 2 to 3 s each on 4 vCPUs, summing to 55 s.", "Its runs, timed or not, include those on the perfect crystal, and any on an element, but not those behind its hull of competing phases."]}}